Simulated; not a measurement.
{"formula": "Nb6VW", "space_group": "Amm2", "property": "magnetic ground state among collinear orders", "method": {"name": "r²SCAN", "program": "dft", "known_error": "On metals of V to Ni other than oxides and halides in our tests, it told rightly whether a magnet has a net moment or is an antiferromagnet in 82 of 96, made strong magnets' net moments 14% too large on average, and gave moments to 13 of 22 that have no magnetic order. Its competing phases and elements may have used any of our builds. Put on one zero, their energies agreed within 0.13 meV per atom in nine of ten, but about one magnetic run in fifty ended in another state."}, "notes": ["The moments are spins alone, and a site's is that within a sphere whose radius is about 0.4 of its atom's shortest bond.", "A label such as Nb2 counts that element's sites, in the structure's order.", "The values with spin–orbit coupling rest on a further run, with no atom moved and the spins started along c. All the others leave it out.", "Plain r²SCAN's moments in the antiferromagnetic metals that we tested were about right where the measured ones are large, but 1 to 2 μB too high where those are about 2 μB or less. Plain r²SCAN also gives moments, small or large, to many metals that have no magnetic order."], "caution": "Some of these results are doubtful; see the notes after them.", "structure": {"cell": {"a": 4.578, "b": 6.512, "c": 9.278}, "sites": [["Nb", "2a", 0, 0, 0], ["Nb", "2b", 0.5, 0, 0.2535], ["Nb", "4d", 0, 0.2461, 0.7508], ["Nb", "4e", 0.5, 0.2483, 0.5006], ["V", "2a", 0, 0, 0.5014], ["W", "2b", 0.5, 0, 0.7479]], "relaxed_in": "r²SCAN", "starting_structure": "a calculated one from the Alexandria database"}, "values": {"magnetic_order": "antiferromagnetic", "kind_of_order_is_decided_in_this_method": true, "net_moment_μB_per_formula_unit": 0.0, "site_moments_μB": {"Nb2": [0.07, -0.07], "Nb3": [0.03, -0.03], "Nb4": [0.1, -0.1], "V": [1.61, -1.61], "W": [0.04, -0.04]}, "with_spin_orbit": {"sizes_of_spin_moments_μB": {"V": 1.6}}, "without_it_on_the_same_k_points": {"sizes_of_spin_moments_μB": {"V": 1.61}}, "list_of_orders": [{"order": "the ground state's order (spins opposed in none of the V–V pairs at 4.59 Å and half at 5.66 Å)", "energy_meV_per_magnetic_atom": -12.2}, {"order": "spins opposed in all of the V–V pairs at 4.59 Å and half at 5.66 Å", "energy_meV_per_magnetic_atom": -6.1}, {"order": "parallel spins", "energy_meV_per_magnetic_atom": 0}, {"order": "spins opposed in none of the V–V pairs at 4.59 Å and all at 5.66 Å", "energy_meV_per_magnetic_atom": 2.6}]}, "ground_state": {"method": "r²SCAN", "program": "dft", "energy_above_hull_meV_per_atom": 38}, "notes_on_the_results": {"notes": ["By their coarse meshes of k-points, the list's energies can be several meV off.", "Spins are parallel out to 4.58 Å, and opposed in half of the V–V pairs at 5.67 Å and in all at 6.51 Å. The spins form alternating (011) layers, 5.3 Å apart.", "This is the lowest state found from seven collinear starts. The list's distances and energies, per V, are from rougher runs with fewer k-points, on the structure relaxed from parallel spins. With the two compared states relaxed and with the full k-points, this state lies 16.0 meV per V below parallel spins. The list leaves out further states, from +6.9 up."]}}